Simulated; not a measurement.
{"formula": "MgHgSi2P4", "space_group": "I-4", "property": "point defect", "of": {"defect": "La on Hg's site"}, "method": {"name": "r²SCAN supercell at one k-point, searched from several starting structures in PBEsol, corrected for its size, and set against HSE06's band edges", "program": "VASP 6.6.1, with our DFT code for the band edges and the permittivity, and pydefect 0.10.1 for the correction"}, "notes": ["Charges from +1 to −3 were calculated, in a supercell of 48 atoms whose images lie 10.4 Å apart. There, at one mean-value k-point, away from Γ, VASP relaxed 18 defect structures with PBEsol, and then, with r²SCAN, the best at each charge that the defect held. A relaxation stops, often at its first step in the second functional, once it is predicted to gain under 4 meV more in the first or 8 meV in the second, and that gain is counted. One that runs out of steps may have up to 50 meV left. The size correction (after Kumagai and Oba) uses a static permittivity of 12.2 to 13.0 by axis.", "The remaining notes are on the crystal's structure and ground state.", "The gap in r²SCAN is typically 20 to 30% too narrow, by our tests."], "caution": "Some of these results are doubtful; see the notes after them.", "structure": {"cell": {"a": 5.675, "c": 10.427}, "sites": [["Mg", "2a", 0, 0, 0], ["Hg", "2c", 0, 0.5, 0.25], ["Si", "2b", 0, 0, 0.5], ["Si", "2d", 0, 0.5, 0.75], ["P", "8g", 0.2064, 0.7467, 0.6231]], "relaxed_in": "r²SCAN", "starting_structure": "a calculated one from the Open Quantum Materials Database"}, "values": {"host_band_gap_eV": 2.2, "stable_charges": [1, 0], "transition_levels": [{"charges": "+1/0", "above_valence_band_eV": null, "below_conduction_band_eV": null}], "formation_energy_with_fermi_level_at_valence_band_top_eV": {"+1": 0.83, "0": null, "-1": 5.21, "-2": 7.85}, "formation_energy_with_fermi_level_in_mid_gap_eV": 1.93, "growth_for_these_energies": {"favours_the_defect": "most", "chemical_potentials_from_elements_at_0_K_eV": {"La": -3.75, "Hg": 0.0}, "in_equilibrium_with": ["elemental Hg", "solid MgSiP₂ from the Materials Project", "solid SiP from the Materials Project", "solid LaSi₂P₆ from the Materials Project"]}, "unpaired_electrons": {"+1": 0, "0": 1}}, "ground_state": {"method": "r²SCAN", "program": "our DFT code", "energy_above_hull_meV_per_atom": 0, "magnetic_order": "none"}, "notes_on_the_results": {"notes": ["Aligned by the mean electrostatic potential, HSE06's valence-band top lies 0.30 eV below r²SCAN's, and its conduction-band bottom 0.10 eV above r²SCAN's, whose gap is 1.81 eV with the supercell's settings. These values leave out spin–orbit coupling, which hardly changes the ground state's gap. Unless it is said below, a deep level stays put while those edges move, so its depth changes by that edge's shift.", "It isn't known whether the defect can turn negative.", "At a charge of +1, it has 4 P at 2.82 Å, where Hg had 4 P at 2.57 Å. At a charge of 0, with one unpaired electron and 47% of the atoms' spin on one La, it has 4 P at 2.77 to 2.87 Å, where Hg had 4 P at 2.57 Å, and lies 0.6 Å off the site.", "The following capture's numbers are only for information, and aren't settled, since the energy of one of its two charges isn't. At a charge of 0 the defect can capture a hole from the valence-band top, which frees 1.97 eV. The atoms then move, by 8.4 amu^½ Å in mass-weighted distance, and give 0.21 eV to phonons, so the emission peaks at 1.76 eV. Of that relaxation, 0.04 eV is the correction for the cell's size, mostly for the ions' polarisation beyond it. The motion and its forces are only those within the cell. By the forces that set off that motion, the phonons' mean energy is 17 meV, and so the Huang–Rhys factor is 12. That makes the band 0.14 eV wide at half its height in the cold, and 0.25 eV at 300 K. The two states' parabolas cross 3.7 eV up, which is the classical barrier to capture without light. Any error in HSE06's gap passes into these energies.", "Where La has a partly filled d or f shell, its levels are less sure, since r²SCAN misplaces such a shell. At a charge of −1 the extra electrons spread widely from each of the search's usual starting structures that settled in PBEsol, whose conduction band lies too low. So three distorted starting structures were relaxed again at a k-point where that band lies 0.26 eV higher. The lowest structure that kept those electrons localised wasn't the best at that charge back at the usual k-point. A DX centre isn't ruled out.", "At a charge of 0 the electron settles on La, whose empty 4f levels r²SCAN puts too low, so that charge's energy and levels aren't settled.", "These numbers aren't settled, and are only for information. With the Fermi level at the valence-band top, the formation energy came out at 2.80 eV at a charge of 0. Counted from the valence-band top, the runs put the level (+1/0) at 1.97 eV.", "With the Fermi level at the valence-band top, the formation energy is 10.67 eV at a charge of −3. By these runs that charge is never stable, and in a larger cell the defect may not keep it.", "At a charge of −1 and −2, where it isn't stable, the last carriers may be the band's own, which only so small a cell holds near the defect. Only the nearest neighbours are listed, so longer bonds may be left out."], "on_the_method": {"known_error": "Twenty donors' levels were 0.15 eV from measured ones on average, but the seven deeper than 0.1 eV were 0.4 off and the worst 1.4; formation energies were 0.5 eV off for Schottky and Frenkel pairs, nearly all in halides, and a like calculation of neutral oxygen vacancies was 0.8 eV off."}}, "run_times": {"this_property": ["Our DFT code, r²SCAN single point (8 atoms, 4×4×4 k-mesh): 7 s on 4 vCPUs (AMD EPYC).", "Our DFT code, HSE06 single point with band energies (8 atoms, 4×4×4 k-mesh, bands at 6 k-points): 59 s on 16 vCPUs (AMD EPYC).", "Our DFT code, r²SCAN single point with band energies (8 atoms, 5×5×5 k-mesh, bands at 4 k-points): 7 s on 4 vCPUs (AMD EPYC).", "Our DFT code, r²SCAN DFPT Γ-point phonons, permittivity and Born charges with their ground state (8 atoms, 5×5×5 k-mesh, further k-points of its own for the field's response): 32 s on 16 vCPUs (AMD EPYC).", "pydefect, finite-size charge corrections, 24 runs: 2 to 3 s each on 4 vCPUs (AMD EPYC), summing to 49 s.", "Its runs, timed or not, include those on the perfect crystal, and any on an element, but not those behind its hull of competing phases."]}}